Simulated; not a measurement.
{"formula": "Ca2AgO3", "space_group": "C2/m", "property": "magnetic ground state among collinear orders", "method": {"name": "r²SCAN", "program": "dft", "known_error": "On insulators without a U in our tests, it told rightly whether a magnet has a net moment or is an antiferromagnet in 124 of 135, missed measured ordered moments by 0.4 μB on average, and gave an order to 9 of 22 that really have none. Its competing phases and elements may have used one too. Put on one zero, their energies agreed within 0.13 meV per atom in nine of ten, but about one magnetic run in fifty ended in another state."}, "notes": ["The moments are spins alone, and a site's is that within a sphere whose radius is about 0.4 of its atom's shortest bond.", "A label such as O2 counts that element's sites, in the structure's order."], "caution": "Some of these results are doubtful; see the notes after them.", "values": {"magnetic_order": "antiferromagnetic", "kind_of_order_is_decided_in_this_method": true, "net_moment_μB_per_formula_unit": 0.0, "site_moments_μB": {"Ag": [0.18, -0.18], "O2": [0.07, -0.07]}, "list_of_orders": [{"order": "the ground state's order (spins opposed in all of the Ag–Ag pairs at 3.45 Å and all at 4.63 Å)", "energy_meV_per_magnetic_atom": -17.0}, {"order": "spins opposed in half of the Ag–Ag pairs at 3.45 Å and all at 4.63 Å", "energy_meV_per_magnetic_atom": -10.6}, {"order": "spins opposed in none of the Ag–Ag pairs at 3.45 Å and all at 4.63 Å", "energy_meV_per_magnetic_atom": -10.1}, {"order": "no moments", "energy_meV_per_magnetic_atom": 0}]}, "structure": {"cell": {"a": 10.363, "b": 4.633, "c": 3.444, "beta": 102.18}, "sites": [["Ag", "2a", 0, 0, 0], ["Ca", "4i", 0.3346, 0, 0.3451], ["O", "2b", 0, 0.5, 0], ["O", "4i", 0.1743, 0, 0.746]], "relaxed_in": "r²SCAN", "starting_structure": "a calculated one from the Alexandria database"}, "ground_state": {"method": "r²SCAN", "program": "dft", "energy_above_hull_meV_per_atom": 39}, "notes_on_the_results": {"notes": ["By their coarse meshes of k-points, the list's energies can be several meV off.", "Learned potentials relaxed some other structures of this formula and put them higher, and DFT didn't calculate them, so one may still be lower.", "Spins are opposed in all of the Ag–Ag pairs at 3.44 Å and in all at 4.63 Å. The spins form alternating (1 1 −1) layers, 2.8 Å apart. The pairs that O bridges at over 140° are Ag–O–Ag at 4.63 Å (180°), all opposed.", "This is the lowest state found from eight collinear starts. The list's distances and energies, per Ag, are from rougher runs with fewer k-points, on the structure relaxed from parallel spins. With the two compared states relaxed and with the full k-points, this state lies 10.4 meV per Ag below the state without moments.", "In r²SCAN, a gap as narrow as this crystal's is often half the real one, or less."]}}